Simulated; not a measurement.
{"formula": "K2NaPuF8", "space_group": "I4/mmm", "property": "magnetic ground state among collinear orders", "method": {"name": "r²SCAN", "program": "dft", "known_error": "On compounds of Ce, Yb and the actinides in our tests, it told rightly whether a magnet has a net moment or is an antiferromagnet in 29 of 41, and gave moments to 30 of 43 that have no magnetic order."}, "notes": ["The moments are spins alone, and a site's is that within a sphere whose radius is about 0.4 of its atom's shortest bond.", "The values with spin–orbit coupling rest on a further run, with no atom moved and the spins started along c. All the others leave it out. A small change in an actinide's spin doesn't show that the coupling matters little.", "A partly filled 5f shell has several states in r²SCAN, and a calculation can end in one that is up to 0.1 eV per atom above the lowest, with another gap and another ranking of the magnetic orders.", "The moments on plutonium are the spins alone, without the orbital moment, which opposes the spin and is usually as large or larger. The real moments on plutonium, and their order, may be quite different, or they may vanish.", "r²SCAN puts the filled 5f levels of plutonium too high and the empty ones too low, so the real gap may be much wider than r²SCAN's, as it was by 1.5 to 2 eV in our tests of three dioxides.", "With spin–orbit coupling a gap in r²SCAN is usually too narrow, so it needn't be nearer the real one than the gap without."], "caution": "Some of these results are doubtful; see the notes after them.", "values": {"magnetic_order": "ferromagnetic", "kind_of_order_is_decided_in_this_method": false, "net_moment_μB_per_formula_unit": 3.0, "magnetisation_T": 0.19, "site_moments_μB": {"Pu": 2.76}, "with_spin_orbit": {"sizes_of_spin_moments_μB": {"Pu": 2.62}, "net_spin_moment_μB_per_formula_unit": 2.86}, "without_it_on_the_same_k_points": {"sizes_of_spin_moments_μB": {"Pu": 2.76}, "net_spin_moment_μB_per_formula_unit": 3.0}, "list_of_orders": [{"order": "spins opposed in all of the Pu–Pu pairs at 5.56 Å and half at 7.19 Å", "energy_meV_per_magnetic_atom": -0.1}, {"order": "spins opposed in half of the Pu–Pu pairs at 5.56 Å and half at 7.19 Å", "energy_meV_per_magnetic_atom": -0.1}, {"order": "spins opposed in none of the Pu–Pu pairs at 5.56 Å and all at 7.19 Å", "energy_meV_per_magnetic_atom": -0.1}, {"order": "parallel spins", "energy_meV_per_magnetic_atom": 0}]}, "structure": {"cell": {"a": 5.555, "c": 12.048}, "sites": [["K", "4d", 0, 0.5, 0.25], ["Na", "2a", 0, 0, 0], ["Pu", "2b", 0, 0, 0.5], ["F", "16m", 0.2274, 0.2274, 0.3964]], "relaxed_in": "r²SCAN", "starting_structure": "a calculated one, made by putting other elements into a structure from the Materials Project or the Crystallography Open Database and relaxing it with the learned potential PET-OMat"}, "ground_state": {"method": "r²SCAN", "program": "dft", "energy_above_hull_meV_per_atom": 16}, "notes_on_the_results": {"notes": ["By their coarse meshes of k-points, the list's energies can be several meV off.", "The lowest orders that were compared lie within 1 meV per magnetic atom of each other, so in this method the crystal would order only below about 10 K, if at all, unless other pairs of spins couple more strongly.", "The magnetic order is undecided, since the lowest states are too close to rank with confidence. One of them has opposed spins and no net moment, and the values are for another.", "No state is clearly lower than this one, of those found from five collinear starts. The list's distances and energies, per Pu, are from rougher runs with fewer k-points, on the structure relaxed from parallel spins. With the full k-points, and relaxed only where that promised a gain, the best other state lies 0.2 meV per Pu lower. That is so slight that parallel spins are shown by convention. The gap depends on the order: in r²SCAN and on the same k-points, another state, with opposed spins and no net moment, has a gap that is 0.09 eV wider. The list leaves out the state without moments, which lies at +2778."]}}